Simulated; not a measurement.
{"formula": "KTlBr4", "space_group": "Pnna", "property": "lattice thermal conductivity", "of": {"temperature_K": 300}, "method": {"name": "the phonons' Boltzmann equation with three-phonon, four-phonon and isotope scattering, and wave-like tunnelling between branches, on forces from r²SCAN+rVV10", "program": "The DFT code, phono3py 4.13 and FourPhonon 1.3, with our own scripts for the force constants", "known_error": "In our tests near 300 K, some in PBEsol, crystals that were too anharmonic for this method or had imaginary modes came out at 0.3 to 4 times the measured value."}, "notes": ["The crystal is taken as perfectly ordered, and any mixing of its elements on one kind of site, as in a solid solution, would usually lower the conductivity, and greatly if their masses differ widely.", "An element's sites are numbered in the order in which the structure lists them.", "Wavevectors q are in the reciprocal axes of the conventional cell.", "The vibrations are calculated without spin–orbit coupling, which can shift them with such heavy atoms.", "The remaining notes are on the crystal's structure and ground state.", "The gap of a halide in r²SCAN+rVV10 is typically 25 to 35% too narrow, by our tests.", "With spin–orbit coupling a gap in r²SCAN+rVV10 is usually too narrow, so it needn't be nearer the real one than the gap without."], "caution": "Some of these results are doubtful; see the notes after them.", "values": {"conductivity_W_per_m_K": null}, "structure": {"cell": {"a": 7.927, "b": 10.193, "c": 10.382}, "sites": [["K", "4d", 0.1779, 0.25, 0.25], ["Tl", "4c", 0.25, 0, 0.676], ["Br", "8e", 0.0088, 0.5462, 0.3232], ["Br", "8e", 0.1421, 0.6968, 0.959]], "relaxed_in": "r²SCAN+rVV10", "starting_structure": "a calculated one from the Materials Project"}, "ground_state": {"method": "r²SCAN+rVV10", "program": "dft", "energy_above_hull_meV_per_atom": 0, "magnetic_order": "none"}, "notes_on_the_results": {"notes": ["The conductivity isn't settled, since at 300 K the calculated widths of its phonons are on average 12.9% of their frequencies, and we trust this perturbation theory only up to 8%. Without four-phonon scattering, whose calculated rates are unsure once they are so high, the mean width would be 7.3%. The fitted force constants give no imaginary phonon.", "The solution itself came to 0.20 W/(m K), as a mean over directions. That and the figures below may be far off, and count as no values. In our tests, crystals that were too anharmonic mostly came out at 0.4 to 0.9 times their measured conductivities, but CuI at 4 times. The force constants were fitted to the forces in 58 randomly displaced supercells, with Born charges found by perturbation theory with r²SCAN.", "By direction, the solution came to 0.22 W/(m K) along a, 0.19 along b and 0.18 along c.", "The heat capacity is 1.16 MJ/(m³ K). In displacements as large as classical thermal motion's, the cubic forces are 27% of the harmonic ones. The strongest bonds set that figure, which says little of a loosely held atom. Over all the modes, most of which carry little heat, the phonons' widths are on average 12.9% of their frequencies, and would be 7.3% without four-phonon scattering. Four-phonon collisions make 37% of the scattering of those that carry the heat.", "Half of the heat is carried by phonons below 16 cm⁻¹, and nine tenths below 83, in a spectrum that reaches 210 and whose widest gap runs from 133 to 173. Half is carried by free paths of over 2.9 nm, in modes that hold 0.75% of the heat capacity. Half is carried by phonons that are faster than 0.89 km/s, and half by those that live longer than 2.8 ps. These medians follow whichever modes still carry the heat, so more scattering can raise them.", "By frequency, in steps of 20 cm⁻¹ from zero, the shares of the heat are 58, 16, 7, 7, 2, 1, 1, 0, 1 and 5%, with 1% above 200. By branch, counted from the lowest at each wavevector, the first 6 carry 16, 21, 21, 1, 1 and 2%, and the other 66 together 37%.", "These are the 8 modes with the largest shares of the heat on this mesh of 245 wavevectors, each with its number of equivalent wavevectors, its frequency, speed and lifetime, and their joint share: branch 3 at q = (1/7, 0, 0), ×2, 14 cm⁻¹, 2.1 km/s, 12 ps, 5.6%; branch 3 at q = (0, 0, 1/5), ×2, 14 cm⁻¹, 2.1 km/s, 10 ps, 5.3%; branch 3 at q = (0, 1/7, 0), ×2, 10 cm⁻¹, 2.1 km/s, 16 ps, 5.0%; branch 2 at q = (1/7, 1/7, 0), ×4, 9 cm⁻¹, 1.1 km/s, 14 ps, 3.1%; branch 2 at q = (1/7, 0, 0), ×2, 8 cm⁻¹, 1.3 km/s, 18 ps, 3.0%; branch 2 at q = (0, 1/7, 1/5), ×4, 9 cm⁻¹, 1.1 km/s, 9.6 ps, 2.1%; branch 2 at q = (0, 1/7, 0), ×2, 6 cm⁻¹, 1.3 km/s, 17 ps, 2.0%; branch 2 at q = (1/7, 1/7, 1/5), ×8, 12 cm⁻¹, 1.1 km/s, 5.0 ps, 2.0%. The modes nearest Γ also stand for the longer waves that the mesh misses, so their shares, and those of the lowest frequencies, depend on the mesh. The four-phonon rates are sampled at random, so the lifetime and share of a mode that is scattered mostly that way can be far off.", "It would be 28% higher without four-phonon scattering, the same with one isotope of each element, and the same by relaxation times. Tunnelling between modes gives 61% of it, or 0.12 W/(m K), which is left out of the shares of the heat above. Our own correction for the longest sound waves, which phono3py's mesh samples poorly, gives 6% of the conductivity. In grains of 100 nm, whose walls scatter every phonon, it is 0.19 W/(m K), or 95% as much. That includes 0.12 W/(m K) of tunnelling, which was calculated again with the walls' scattering added to the modes' widths. Of the heat in those grains, tunnelling aside, half is carried below 17 cm⁻¹ and nine tenths below 85, and the lowest three branches carry 55%. With tunnelling, the conductivity within such a grain is 0.21 W/(m K) along a, 0.19 along b and 0.18 along c. Tunnelling isn't calculated again for the mean values without four-phonon scattering and with one isotope of each element, but is held at 0.12 W/(m K).", "By the fitted force constants, the lowest optical mode at Γ is 18 cm⁻¹, with 56% of its kinetic energy on Br (38% on Br2 and 18% on Br1) and 44% on Tl; and the lowest mode of the waves that double the cell, at q = (0, 0, 1/2), is 11 cm⁻¹, with 54% of its kinetic energy on Br (27% on Br1 and 26% on Br2) and 42% on Tl. Under 40 cm⁻¹ the fit can be off by tens of cm⁻¹, and can hide a weak instability. A mode can be low because its atoms are heavy, so these shares needn't show which atom is held most loosely.", "At 300 K its phonons are strongly damped. Heat then also shifts their frequencies, which is left out, and can change the value by a third or more.", "A separate calculation of its harmonic spectrum, by frozen waves, found no imaginary mode at its own wavevectors."]}, "run_times": {"this_property": ["Drawing of randomly displaced supercells: 2 s on 4 vCPUs (AMD EPYC).", "r²SCAN+rVV10 single point, 62 runs: from 6 s (72 atoms, 1 k-point) to 37 s (120 atoms, 4 k-points) on 16 vCPUs (AMD EPYC), summing to 15 min.", "r²SCAN DFPT permittivity and Born charges with their ground state (24 atoms, 24 k-points, further k-points of its own for the field's response): 34 s on 16 vCPUs (AMD EPYC).", "phono3py and FourPhonon, phonon Boltzmann transport with three-phonon scattering and randomly sampled four-phonon processes, after a fit of force constants to given forces (24 atoms, 245 three-phonon q-points): 6.2 min on 16 vCPUs (AMD EPYC).", "Together these used 5.8 vCPU-hours."]}}